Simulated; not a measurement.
{"formula": "Y4GaSbN", "space_group": "Cmcm", "property": "magnetic ground state among collinear orders", "method": {"name": "r²SCAN", "program": "dft", "known_error": "On metals with no moment on V to Ni or in an f shell in our tests, it told rightly whether a magnet has a net moment or is an antiferromagnet in 4 of 7, gave moments to 7 of 18 that have no magnetic order, and made weak magnets' moments several times too large. Its competing phases and elements may have used any of our builds. Put on one zero, their energies agreed within 0.13 meV per atom in nine of ten, but about one magnetic run in fifty ended in another state."}, "notes": ["The moments are spins alone, and a site's is that within a sphere whose radius is about 0.4 of its atom's shortest bond.", "A label such as Y2 counts that element's sites, in the structure's order.", "The values with spin–orbit coupling rest on a further run, with no atom moved and the spins started along c. All the others leave it out.", "The polarisation is averaged over about 0.1 eV."], "caution": "Some of these results are doubtful; see the notes after them.", "values": {"magnetic_order": "ferromagnetic", "kind_of_order_is_decided_in_this_method": false, "net_moment_μB_per_formula_unit": 0.6, "magnetisation_T": 0.041, "site_moments_μB": {"Y2": 0.11, "Y3": 0.03}, "spin_polarisation_at_fermi_level_percent": 30, "with_spin_orbit": {"net_spin_moment_μB_per_formula_unit": 0.52}, "without_it_on_the_same_k_points": {"net_spin_moment_μB_per_formula_unit": 0.52}, "list_of_orders": [{"order": "parallel spins", "energy_meV_per_magnetic_atom": 0}, {"order": "no moments", "energy_meV_per_magnetic_atom": 6.4}]}, "structure": {"cell": {"a": 6.542, "b": 15.686, "c": 6.561}, "sites": [["Y", "4c", 0, 0.0802, 0.25], ["Y", "4c", 0, 0.411, 0.25], ["Y", "8d", 0.25, 0.25, 0], ["Ga", "4c", 0, 0.8861, 0.25], ["Sb", "4c", 0, 0.6073, 0.25], ["N", "4c", 0, 0.2451, 0.25]], "relaxed_in": "r²SCAN", "starting_structure": "a calculated one from the Alexandria database"}, "ground_state": {"method": "r²SCAN", "program": "dft", "energy_above_hull_meV_per_atom": 85}, "notes_on_the_results": {"notes": ["By their coarse meshes of k-points, the list's energies can be several meV off.", "The magnetic order is undecided, since the lowest states are too close to rank with confidence. One of them has no moments, and the values are for another. DFT often gives a metal weak moments that the real one lacks, so this one's may not be real.", "This is the lowest state found from seven collinear starts. The list's distances and energies, per magnetic atom, are from rougher runs with fewer k-points, on the structure relaxed from parallel spins. With the two compared states relaxed and with the full k-points, the best other state lies 3.0 meV per magnetic atom higher. Most of the moment lies outside the spheres of the atoms that count as magnetic, so these energies aren't couplings between those atoms' spins. The atoms that count as magnetic here are 1/4 of the Y."]}}